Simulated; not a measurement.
{"formula": "NaEuPd2Sn4", "space_group": "Amm2", "property": "relaxed structure and formation energy", "method": {"name": "r²SCAN", "program": "dft", "known_error": "On alloys and other crystals with few anions or none in our tests, it missed measured formation enthalpies by 0.05 eV per atom and volumes by 1.5% on average. Its competing phases and elements may have used any of our builds. Put on one zero, their energies agreed within 0.13 meV per atom in nine of ten, but about one magnetic run in fifty ended in another state."}, "notes": ["A learned potential took the relaxation's first steps, and DFT finished it. No distortion of lower symmetry was looked for, except any that an order of spins or orbitals brings, so the crystal may be unstable against one.", "The values with spin–orbit coupling rest on a further run, with no atom moved and the spins started along c. All the others leave it out.", "The hull is built from a list of measured and predicted phases of these elements, in the same method. Most of those were relaxed by a learned potential and then loosely by DFT, which in a few left the potential's cell as it was.", "In our tests the cohesive energies of 22 transition metals missed by 0.4 eV per atom on average, and a compound carries its elements' errors in proportion.", "The states at the Fermi level are averaged over about 0.1 eV.", "A label such as Pd1 counts that element's sites, in the structure's order.", "Our list of phases has no other structure of this formula, so none was compared.", "So a metal's formation energy can be about 0.1 eV too high for each Sn atom, as our fit to measured intermetallics also finds, with a wide scatter. That changes its energy above the hull only where elemental Sn is a competing phase.", "r²SCAN can choose the wrong magnetic order in a metal."], "caution": "Some of these results are doubtful; see the notes after them.", "values": {"formation_energy_eV_per_atom": -0.575, "energy_above_hull_meV_per_atom": 0, "cohesive_energy_eV_per_atom": 3.64, "band_gap_eV": 0.0, "states_at_fermi_level_per_eV_per_atom": 0.43, "unenhanced_sommerfeld_coefficient_mJ_per_K2_per_mol_of_atoms": 1.02, "density_g_per_cm3": 7.67, "volume_Å3_per_atom": 23.34, "magnetic_order": "ferromagnetic", "kind_of_order_is_decided_in_this_method": false, "net_moment_μB_per_formula_unit": 7.0, "formation_energy_with_spin_orbit_eV_per_atom": -0.573, "band_gap_with_spin_orbit_eV": 0.0, "states_at_fermi_level_with_spin_orbit_per_eV_per_atom": 0.56, "dimensions_of_bonding": 3, "is_polar": true, "nearest_neighbours_Å": {"Pd–Sn": 2.76, "Na–Pd": 3.04, "Eu–Pd": 3.08}, "neighbours": {"Na": "3 Pd (1 at 3.04 and 2 at 3.41 Å), 10 Sn (4 at 3.25, 2 at 3.57 and 4 at 3.58 Å) and 2 Eu at 4.00 Å", "Eu": "3 Pd (1 at 3.08 and 2 at 3.38 Å), 10 Sn (4 at 3.28, 4 at 3.58 and 2 at 3.61 Å) and 2 Na at 4.00 Å", "Pd1": "6 Sn (4 at 2.77 and 2 at 2.78 Å) and 3 Na (1 at 3.04 and 2 at 3.41 Å)", "Pd2": "6 Sn (2 at 2.76 and 4 at 2.81 Å) and 3 Eu (1 at 3.08 and 2 at 3.38 Å)", "Sn1": "3 Pd (1 at 2.76 and 2 at 2.77 Å), 4 Sn (1 at 2.98, 1 at 3.31 and 2 at 3.34 Å), 2 Eu at 3.28 Å and 3 Na (1 at 3.57 and 2 at 3.58 Å)", "Sn2": "3 Pd (1 at 2.78 and 2 at 2.81 Å), 4 Sn (1 at 3.06, 1 at 3.31 and 2 at 3.34 Å), 2 Na at 3.25 Å and 3 Eu (2 at 3.58 and 1 at 3.61 Å)"}, "lowest_mixture_of_other_formulas": [{"formula": "Eu2Pd3Sn5", "space_group": "Cmc2_1", "share_of_atoms": 0.568, "formation_energy_eV_per_atom": -0.696, "structure_is_by_analogy": true}, {"formula": "NaPdSn2", "space_group": "Cmcm", "share_of_atoms": 0.273, "formation_energy_eV_per_atom": -0.417, "structure_is_from": "Alexandria"}, {"formula": "Na10EuSn12", "space_group": "I-43m", "share_of_atoms": 0.131, "formation_energy_eV_per_atom": -0.339, "structure_is_from": "the Materials Project"}, {"formula": "EuPd2Sn2", "space_group": "P4/nmm", "share_of_atoms": 0.028, "formation_energy_eV_per_atom": -0.76, "structure_is_from": "the Materials Project"}], "energy_above_that_mixture_meV_per_atom": 0}, "structure": {"cell": {"a": 7.434, "b": 4.473, "c": 11.232}, "sites": [["Na", "2a", 0, 0, 0], ["Eu", "2b", 0.5, 0, 0.131], ["Pd", "2a", 0, 0, 0.2704], ["Pd", "2b", 0.5, 0, 0.8569], ["Sn", "4c", 0.2007, 0, 0.7109], ["Sn", "4c", 0.2945, 0, 0.4225]], "relaxed_in": "r²SCAN", "before_relaxation": {"source": "a calculated one from the Open Quantum Materials Database", "space_group": "Amm2", "cell": {"a": 7.52, "b": 4.496, "c": 11.143}, "sites": [["Na", "2a", 0, 0, 0], ["Eu", "2b", 0.5, 0, 0.138], ["Pd", "2a", 0, 0, 0.2733], ["Pd", "2b", 0.5, 0, 0.8631], ["Sn", "4c", 0.2017, 0, 0.7117], ["Sn", "4c", 0.2938, 0, 0.428]]}}, "notes_on_the_results": {"notes": ["Another state ties with parallel spins, which are shown by convention.", "The formation energy is relative to bcc Na, distorted bcc Eu (antiferromagnetic in r²SCAN), fcc Pd (ferromagnetic in r²SCAN, unlike the real metal; the moments lower that metal by about 10 meV per Pd atom) and grey Sn.", "The magnetic order is undecided, since the lowest states are too close to rank with confidence."]}, "run_times": {"relaxation_and_ground_state": ["The learned potential PET-OMat, first guess at the structure, which DFT may not use (8 atoms): 9 s on 4 vCPUs (AMD EPYC).", "r²SCAN single point, 2 runs (8 atoms, spin-polarised): 10 s (48 k-points) and 16 s (192 k-points, light settings) on 4 vCPUs (AMD EPYC).", "r²SCAN single point, 7 runs (spin-polarised): from 12 s (16 atoms, 96 k-points, light settings) to 39 s (16 atoms, 270 k-points) on 16 vCPUs, summing to 2.2 min.", "r²SCAN relaxation, 3 runs (spin-polarised, 6 steps): from 18 s (8 atoms, 240 k-points) to 1.8 min (16 atoms, 270 k-points) on 16 vCPUs, summing to 2.8 min.", "r²SCAN single point with band energies (8 atoms, 540 k-points, bands at 217 k-points, spin-polarised): 26 s on 16 vCPUs (AMD EPYC).", "r²SCAN single point with density of states (8 atoms, 108 k-points, 864-point k-mesh for the density of states, spin-polarised): 42 s on 16 vCPUs (Intel Xeon).", "r²SCAN+SOC single point with density of states (8 atoms, 108 k-points, 864-point k-mesh for the density of states): 70 s on 16 vCPUs (Intel Xeon).", "Together these used 2.0 vCPU-hours."]}}